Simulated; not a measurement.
{"formula": "AuS2Cl2", "space_group": "P-1", "property": "relaxed structure and formation energy", "method": {"name": "r²SCAN+rVV10", "program": "dft", "known_error": "On crystals of molecules or chains in our tests, it missed measured formation enthalpies by 0.07 eV per atom and volumes by 3% on average. Its competing phases and elements may have used any of our builds. Put on one zero, their energies agreed within 0.13 meV per atom in nine of ten, but about one magnetic run in fifty ended in another state."}, "notes": ["The values with spin–orbit coupling rest on a further run, with no atom moved. All the others leave it out.", "The hull is built from a list of measured and predicted phases of these elements, in the same method. Most of those were relaxed by a learned potential and then loosely by DFT, which in a few left the potential's cell as it was.", "In our tests the cohesive energies of 22 transition metals missed by 0.4 eV per atom on average, and a compound carries its elements' errors in proportion.", "A label such as S1 counts that element's sites, in the structure's order.", "The formation energy is relative to fcc Au, orthorhombic S₈ and Cl₂ molecules.", "Our list of phases has no other structure of this formula, so none was compared."], "caution": "Some of these results are doubtful; see the notes after them.", "values": {"formation_energy_eV_per_atom": -0.279, "energy_above_hull_meV_per_atom": 0, "cohesive_energy_eV_per_atom": 2.8, "band_gap_eV": 0.95, "gap_is_direct": false, "least_direct_gap_eV": 1.02, "density_g_per_cm3": 4.38, "volume_Å3_per_atom": 25.17, "magnetic_order": "none", "formation_energy_with_spin_orbit_eV_per_atom": -0.282, "band_gap_with_spin_orbit_eV": 0.97, "least_direct_gap_with_spin_orbit_eV": 1.04, "dimensions_of_bonding": 1, "is_polar": false, "nearest_neighbours_Å": {"S–S": 1.96, "Au–Cl": 2.3}, "neighbours": {"Au": "3 Cl (1 at 2.30, 1 at 2.34 and 1 at 2.51 Å) and 1 S at 2.35 Å [AuCl₃S square, angles 85 to 98°]", "S1": "2 S at 1.96 and 2.15 Å (104° apart)", "S2": "1 S at 1.96 Å and 1 Au at 2.35 Å (S–S–Au 111°)", "Cl1": "2 Au at 2.34 and 2.51 Å (95° apart)", "Cl2": "1 Au at 2.30 Å"}, "shortest_distances_of_other_pairs_Å": {"Au–Au": 3.58}, "lowest_mixture_of_other_formulas": [{"formula": "AuSCl", "space_group": "R-3", "share_of_atoms": 0.45, "formation_energy_eV_per_atom": -0.275, "structure_is_by_analogy": true}, {"formula": "AuSCl5", "space_group": "P2_1/c", "share_of_atoms": 0.35, "formation_energy_eV_per_atom": -0.427, "structure_is_from": "the Materials Project"}, {"formula": "S", "share_of_atoms": 0.2}], "energy_above_that_mixture_meV_per_atom": -6}, "structure": {"cell": {"a": 6.133, "b": 6.311, "c": 7.86, "alpha": 95.19, "beta": 114.05, "gamma": 109.93}, "sites": [["Au", "2i", 0.1977, 0.3407, 0.0201], ["S", "2i", 0.0746, 0.0977, 0.4159], ["S", "2i", 0.2199, 0.0326, 0.8463], ["Cl", "2i", 0.1829, 0.6597, 0.2243], ["Cl", "2i", 0.4316, 0.6478, 0.7286]], "relaxed_in": "r²SCAN+rVV10", "before_relaxation": {"source": "a calculated one from the Alexandria database", "space_group": "P-1", "cell": {"a": 6.368, "b": 7.199, "c": 8.208, "alpha": 103.16, "beta": 110.59, "gamma": 104.31}, "sites": [["Au", "2i", 0.1811, 0.3382, 0.0099], ["S", "2i", 0.0687, 0.0762, 0.4193], ["S", "2i", 0.1962, 0.0364, 0.8301], ["Cl", "2i", 0.1736, 0.658, 0.2115], ["Cl", "2i", 0.4722, 0.6513, 0.7617]]}}, "notes_on_the_results": {"notes": ["DFT reaches this structure both by itself and after a learned potential has taken the relaxation's first steps. No distortion of lower symmetry was looked for, except any that an order of spins or orbitals brings, so the crystal may be unstable against one.", "Through its 1 S and 3 Cl, Au shares an edge with 1 Au.", "The strongest bonds, judged by their lengths, form chains, and the shortest contact between those is S–Cl at 3.34 Å.", "No moments survive from a start with parallel spins.", "The band gap is indirect, from Γ to a point near k = (−0.39, 0.06, 0.23). The least direct gap lies at Γ. Here k is in the reciprocal axes of the conventional cell.", "In our tests on compounds of Rh, Ir, Pd, Pt or Au with oxygen or a halogen, so narrow a gap in r²SCAN+rVV10 was typically 45 to 65% narrower than HSE06's, which may itself be too wide."]}, "run_times": {"relaxation_and_ground_state": ["The learned potential PET-MAD, first guess at the structure, which DFT may not use (10 atoms): 13 s on 4 vCPUs (AMD EPYC).", "r²SCAN+rVV10 single point, 2 runs (10 atoms): 15 s (48 k-points) and 20 s (36 k-points, spin-polarised) on 4 vCPUs (Intel Xeon).", "r²SCAN+rVV10 single point, 2 runs (10 atoms): 7 s (192 k-points) and 14 s (36 k-points, spin-polarised) on 16 vCPUs.", "r²SCAN+rVV10 relaxation, 5 runs (10 atoms): from 5 s (36 k-points, 7 steps) to 13 s (36 k-points, 13 steps) on 16 vCPUs (AMD EPYC), summing to 41 s.", "r²SCAN+rVV10 single point with band energies, 3 runs (10 atoms, 100 k-points): from 7 s (bands at 22 k-points) to 12 s (bands at 302 k-points) on 16 vCPUs, summing to 28 s.", "r²SCAN+rVV10+SOC single point with band energies (10 atoms, 48 k-points, bands at 14 k-points): 7 s on 16 vCPUs (AMD EPYC).", "Together these used 29 vCPU-minutes."]}}